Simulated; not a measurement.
{"formula": "RbNa2Ge17", "space_group": "Fd-3m", "property": "relaxed structure and formation energy", "method": {"name": "r²SCAN", "program": "dft", "known_error": "On alloys and other crystals with few anions or none in our tests, it missed measured formation enthalpies by 0.05 eV per atom and volumes by 1.5% on average. Its competing phases and elements may have used any of our builds. Put on one zero, their energies agreed within 0.13 meV per atom in nine of ten, but about one magnetic run in fifty ended in another state."}, "notes": ["A learned potential took the relaxation's first steps, and DFT finished it. No distortion of lower symmetry was looked for, except any that an order of spins or orbitals brings, so the crystal may be unstable against one.", "The hull is built from a list of measured and predicted phases of these elements, in the same method. Most of those were relaxed by a learned potential and then loosely by DFT, which in a few left the potential's cell as it was.", "The states at the Fermi level are averaged over about 0.1 eV.", "A label such as Ge1 counts that element's sites, in the structure's order.", "The formation energy is relative to bcc Rb, bcc Na and diamond Ge.", "Our list of phases has no other structure of this formula, so none was compared."], "structure": {"origin_choice": 2, "cell": {"a": 15.536}, "sites": [["Rb", "8a", 0.125, 0.125, 0.125], ["Na", "16d", 0.5, 0.5, 0.5], ["Ge", "8b", 0.375, 0.375, 0.375], ["Ge", "32e", 0.2825, 0.2825, 0.2825], ["Ge", "96g", 0.0676, 0.0676, 0.8703]], "relaxed_in": "r²SCAN", "before_relaxation": {"source": "a measured one from the Crystallography Open Database", "space_group": "Fd-3m", "origin_choice": 2, "cell": {"a": 15.486}, "sites": [["Rb", "8a", 0.125, 0.125, 0.125], ["Na", "16d", 0.5, 0.5, 0.5], ["Ge", "8b", 0.375, 0.375, 0.375], ["Ge", "32e", 0.2821, 0.2821, 0.2821], ["Ge", "96g", 0.0677, 0.0677, 0.8707]]}}, "values": {"formation_energy_eV_per_atom": -0.062, "energy_above_hull_meV_per_atom": 11, "cohesive_energy_eV_per_atom": 3.5, "band_gap_eV": 0.0, "states_at_fermi_level_per_eV_per_atom": 0.33, "unenhanced_sommerfeld_coefficient_mJ_per_K2_per_mol_of_atoms": 0.77, "density_g_per_cm3": 4.84, "volume_Å3_per_atom": 23.44, "magnetic_order": "none", "dimensions_of_bonding": 3, "is_polar": false, "nearest_neighbours_Å": {"Ge–Ge": 2.49, "Na–Ge": 3.36, "Rb–Ge": 4.15}, "neighbours": {"Rb": "28 Ge (12 at 4.15, 12 at 4.23 and 4 at 4.24 Å)", "Na": "20 Ge (2 at 3.36, 6 at 3.45 and 12 at 3.55 Å)", "Ge1": "4 Ge at 2.49 Å and 4 Na at 3.36 Å", "Ge2": "4 Ge (1 at 2.49 and 3 at 2.50 Å), 3 Na at 3.45 Å and 1 Rb at 4.24 Å [12 more Ge at 3.98 to 4.07 Å]", "Ge3": "4 Ge (1 at 2.50, 2 at 2.51 and 1 at 2.52 Å), 2 Na at 3.55 Å and 2 Rb at 4.15 and 4.23 Å [10 more Ge at 3.98 to 4.13 Å]"}, "lowest_mixture_of_other_formulas": [{"formula": "Ge", "share_of_atoms": 0.7}, {"formula": "NaGe", "space_group": "P2_1/c", "share_of_atoms": 0.186, "formation_energy_eV_per_atom": -0.212, "structure_is_from": "the Materials Project"}, {"formula": "Rb7NaGe8", "space_group": "Pa-3", "share_of_atoms": 0.114, "formation_energy_eV_per_atom": -0.286, "structure_is_from": "the Materials Project"}], "energy_above_that_mixture_meV_per_atom": 11}, "measured": ["Measured at an unlisted temperature: a = 15.486 Å (Bobev and Sevov, Journal of Solid State Chemistry 153, 92, 2000; COD 1520873). The relaxed volume is 1.0% larger. In the measured cell, the relaxed fractional coordinates put every atom within 0.02 Å of its measured place.", "Measured: volume 23.21 Å³/atom (diffraction)."], "notes_on_the_results": {"notes": ["The relaxed crystal is itself among the listed phases, one from the Materials Project, and the Materials Project or the COD lists a sample in its space group.", "No moments survive from a start with parallel spins.", "Its Fermi level lies about 1.3 eV above a gap of about 0.4 eV, with 6 electrons between them for every 40 atoms."]}, "run_times": {"relaxation_and_ground_state": ["The learned potential PET-MAD, first guess at the structure, which DFT may not use (40 atoms): 11 s on 4 vCPUs (AMD EPYC).", "r²SCAN single point (40 atoms, 2×2×2 k-mesh, spin-polarised): 35 s on 4 vCPUs (Intel Xeon).", "r²SCAN single point, 2 runs (40 atoms, 4×4×4 k-mesh, light settings): 18 s and 53 s (spin-polarised) on 16 vCPUs (Intel Xeon).", "r²SCAN relaxation, 2 runs (40 atoms): 19 s (5×5×5 k-mesh, 3 steps) and 22 s (4×4×4 k-mesh, 5 steps) on 16 vCPUs (AMD EPYC).", "r²SCAN single point with band energies (40 atoms, 4×4×4 k-mesh, bands at 20 k-points): 22 s on 16 vCPUs (Intel Xeon).", "Together these used 39 vCPU-minutes."]}}